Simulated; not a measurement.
{"formula": "Ga2SiS", "space_group": "I-42d", "property": "piezoelectric response", "method": {"name": "r²SCAN, from the Berry phases and stresses of strained cells, the Born charges and the vibrations at Γ, at 0 K", "program": "dft", "known_error": "In our tests of r²SCAN on three crystals like wurtzite, d₃₃ was 2 to 20% from the measured one, and a soft crystal's coefficients, or those whose electrons' and atoms' parts largely cancel, can be much further off."}, "notes": ["The coefficients are the independent ones of one domain, in Voigt's notation, with x along a and y in the plane of a and b. e is for a held strain, and d for a free crystal.", "The remaining notes are on the crystal's structure and ground state.", "The gap in r²SCAN is typically 20 to 30% too narrow, by our tests."], "values": {"largest_longitudinal_e_C_per_m2": 0.46, "largest_longitudinal_d_pC_per_N": 4.3, "largest_shear_d_pC_per_N": 8.1, "size_of_hydrostatic_d_pC_per_N": 0.0, "largest_longitudinal_g_mV_m_per_N": 34.3, "largest_thickness_coupling_k2_percent": 1.2, "largest_shear_thickness_coupling_k2_percent": 2.7, "largest_clamped_film_e31f_C_per_m2": 0.42, "largest_harvesting_figure_GPa": 1.4, "e_C_per_m2": {"e14": 0.42, "e36": 0.36}, "d_pC_per_N": {"d14": 8.1, "d36": 6.3}, "elastic_constants_GPa": {"C11": 104, "C12": 54.7, "C13": 48.3, "C33": 110, "C44": 51.4, "C66": 56.2}}, "structure": {"cell": {"a": 5.536, "c": 11.236}, "sites": [["Ga", "8d", 0.2392, 0.25, 0.125], ["Si", "4a", 0, 0, 0], ["S", "4b", 0, 0, 0.5]], "relaxed_in": "r²SCAN", "starting_structure": "a calculated one from the Alexandria database"}, "ground_state": {"method": "r²SCAN", "program": "dft", "energy_above_hull_meV_per_atom": 51, "magnetic_order": "none"}, "notes_on_the_results": {"notes": ["The longitudinal e is largest in size along (x, y, z) = (0.58, 0.58, 0.58), at +0.46 C/m². Of that, +1.00 comes from the electrons with the atoms held, and −0.54 from the atoms' shifts.", "A plate's most nearly longitudinal thickness vibration has a coupling k² of up to 1.2%, with the plate's normal along (x, y, z) = (0.58, 0.58, 0.58). Along it, the static permittivity with the cell held is 13.9, and the stiffness against stretching is 140 GPa. A shear thickness vibration's k² is up to 2.7%, with the normal along the lattice's [110]. Its motion is along (x, y, z) = (0.00, 0.00, 1.00), with an e of 0.42 C/m² in size and a stiffness at zero field of 51.4 GPa. The static permittivity along that normal is 13.5.", "In a film that its substrate holds in the plane, the transverse coefficient e₃₁,f, which is the charge on its faces for a stretch in the plane, is up to 0.42 C/m² in size, with the film's normal along a. With that normal, e₃₁,f is −0.42 C/m² for a stretch along (x, y, z) = (0.00, 0.71, −0.71), against +0.42 for one across that. Of the −0.42, −0.88 comes from the electrons with the atoms held, and +0.46 from the atoms' shifts, to which the vibration at 271 cm⁻¹ (85% S and 14% Ga, by kinetic energy) gives +0.28. The harvesting figure e₃₁,f²/ε is up to 1.4 GPa, with the normal along a, where the film's relative permittivity is 13.5.", "In size, the largest longitudinal d is 4.3 pC/N, along (x, y, z) = (0.58, 0.58, 0.58). The largest voltage coefficient g of a plate with electrodes on its faces, which is d over the free crystal's permittivity, both along its normal, is 34.3 mV m/N, along (x, y, z) = (0.58, 0.58, 0.57). The largest shear coefficient of any cut is 8.1 pC/N in size, with the field along a, and the shear in the plane normal to the field. The crystal isn't polar, so an equal pressure on all sides gives no polarisation."]}, "run_times": {"this_property": ["r²SCAN DFPT Γ-point phonons, permittivity and Born charges with their ground state (8 atoms, 5×5×5 k-mesh, 9×9×9 k-mesh for the density and further k-points of its own for the field's response): 46 s on 16 vCPUs (AMD EPYC).", "r²SCAN single point with Berry-phase polarisation, 5 runs (8 atoms, 6×6×6 k-mesh): 23 to 41 s each on 4 vCPUs (AMD EPYC), summing to 2.8 min.", "Together these used 23 vCPU-minutes."]}}